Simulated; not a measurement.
{"formula": "La3InCrS7", "space_group": "P1", "property": "relaxed structure and formation energy", "method": {"name": "r²SCAN", "program": "dft", "known_error": "On compounds other than oxides and halides in our tests, it missed measured formation enthalpies by 0.06 eV per atom and volumes by 1.6% on average. Its competing phases and elements may have used any of our builds. Put on one zero, their energies agreed within 0.13 meV per atom in nine of ten, but about one magnetic run in fifty ended in another state."}, "notes": ["A learned potential took the relaxation's first steps, and DFT finished it. No distortion of lower symmetry was looked for, except any that an order of spins or orbitals brings, so the crystal may be unstable against one.", "The hull is built from a list of measured and predicted phases of these elements, in the same method. Most of those were relaxed by a learned potential and then loosely by DFT, which in a few left the potential's cell as it was.", "In our tests the cohesive energies of 22 transition metals missed by 0.4 eV per atom on average, and a compound carries its elements' errors in proportion.", "A label such as La1 counts that element's sites, in the structure's order.", "Our list of phases has no other structure of this formula, so none was compared.", "r²SCAN can choose the wrong magnetic order, or give one to a crystal that really has none."], "caution": "Some of these results are doubtful; see the notes after them.", "values": {"formation_energy_eV_per_atom": -1.889, "energy_above_hull_meV_per_atom": 28, "cohesive_energy_eV_per_atom": 5.09, "band_gap_eV": 0.71, "gap_is_direct": false, "least_direct_gap_eV": 0.81, "density_g_per_cm3": 4.69, "volume_Å3_per_atom": 23.84, "magnetic_order": "ferrimagnetic", "kind_of_order_is_decided_in_this_method": true, "net_moment_μB_per_formula_unit": 0.0, "dimensions_of_bonding": 3, "is_polar": true, "nearest_neighbours_Å": {"In–S": 2.4, "Cr–S": 2.46, "La–S": 2.88}, "neighbours": {"La1, La2, La4 and La5": "8 S (7 at 2.89 to 3.10 and 1 at 3.80 to 3.94 Å), 2 Cr at 3.55 to 3.90 Å and 1 In at 3.76 to 3.80 Å [more S from 4.09 Å]", "La3 and La6": "8 S at 2.88 to 3.58 Å and 1 Cr at 3.53 Å [more S from 4.20 Å]", "In1 and In2": "4 S at 2.40 to 2.47 Å [InS₄ tetrahedron, angles 101 to 117°]", "Cr1 and Cr2": "6 S at 2.46 to 2.77 Å, 2 Cr at 3.16 to 3.17 Å and 3 La at 3.53 to 3.61 Å [CrS₆ octahedron, uneven bonds, angles 81 to 99°]", "S1": "2 Cr at 2.49 and 2.72 Å and 4 La (2 at 2.90 to 2.93 and 2 at 3.29 to 3.51 Å)", "S2 and S9": "2 Cr at 2.49 to 2.53 Å (78 to 79° apart) and 4 La (3 at 2.92 to 3.08 and 1 at 3.80 to 3.87 Å)", "S3 and S10": "2 Cr (1 at 2.46 to 2.47 and 1 at 2.76 to 2.77 Å) and 4 La (3 at 2.90 to 3.01 and 1 at 3.92 to 3.94 Å)", "S4, S5, S6, S7, S11, S12, S13 and S14": "1 In at 2.40 to 2.47 Å and 3 La at 2.88 to 3.10 Å", "S8": "2 Cr at 2.50 and 2.70 Å and 4 La at 2.90 to 3.58 Å"}, "shortest_distances_of_other_pairs_Å": {"La–In": 3.72}, "lowest_mixture_of_other_formulas": [{"formula": "La2S3", "space_group": "Pnma", "share_of_atoms": 0.417, "formation_energy_eV_per_atom": -2.517, "structure_is_from": "the Materials Project"}, {"formula": "LaCrS3", "space_group": "Pnma", "share_of_atoms": 0.417, "formation_energy_eV_per_atom": -1.802, "structure_is_from": "the Materials Project"}, {"formula": "InS", "space_group": "P6_3/mmc", "share_of_atoms": 0.167, "formation_energy_eV_per_atom": -0.707, "structure_is_by_analogy": true}], "energy_above_that_mixture_meV_per_atom": 28}, "structure": {"cell": {"a": 6.327, "b": 10.187, "c": 10.208, "alpha": 119.58, "beta": 90.19, "gamma": 90.57}, "sites": [["La", "1a", 0, 0, 0], ["La", "1a", 0.0028, 0.0783, 0.4801], ["La", "1a", 0.0058, 0.6021, 0.0857], ["La", "1a", 0.4981, 0.4555, 0.7099], ["La", "1a", 0.5025, 0.8539, 0.6276], ["La", "1a", 0.5109, 0.3742, 0.2306], ["In", "1a", 0.4293, 0.8951, 0.186], ["In", "1a", 0.9302, 0.5648, 0.5232], ["Cr", "1a", 0.3081, 0.2293, 0.8611], ["Cr", "1a", 0.8068, 0.2321, 0.8585], ["S", "1a", 0.0279, 0.3207, 0.0904], ["S", "1a", 0.0678, 0.3574, 0.7673], ["S", "1a", 0.0908, 0.9976, 0.7207], ["S", "1a", 0.2594, 0.7423, 0.9376], ["S", "1a", 0.2633, 0.1437, 0.2819], ["S", "1a", 0.2631, 0.8019, 0.343], ["S", "1a", 0.3097, 0.5581, 0.5191], ["S", "1a", 0.5328, 0.4617, 0.9965], ["S", "1a", 0.5635, 0.0957, 0.945], ["S", "1a", 0.5915, 0.135, 0.6277], ["S", "1a", 0.7618, 0.3159, 0.4335], ["S", "1a", 0.7622, 0.7147, 0.7711], ["S", "1a", 0.7633, 0.6619, 0.3702], ["S", "1a", 0.809, 0.8924, 0.1868]], "relaxed_in": "r²SCAN", "before_relaxation": {"source": "a guess, made by putting other elements into a known structure and scaling its cell", "space_group": "P6_3", "cell": {"a": 10.231, "c": 6.335}, "sites": [["La", "6c", 0.1498, 0.3742, 0], ["Cr", "2a", 0, 0, 0.3022], ["In", "2b", "1/3", "2/3", 0.4267], ["S", "2b", "1/3", "2/3", 0.8064], ["S", "6c", 0.0822, 0.5674, 0.2619], ["S", "6c", 0.0969, 0.2351, 0.5616]]}}, "notes_on_the_results": {"notes": ["The crystal's relaxation began in space group P6_3 with 24 atoms in the primitive cell, and didn't keep that symmetry.", "Through its 8 S, each La shares faces with 2 La and 2 Cr, edges with 4 La and 1 In, and corners with 6 La, 2 In and 2 Cr. Through its 4 S, each In shares edges with 3 La, and corners with 6 La. Through its 6 S, each Cr shares faces with 6 La and 2 Cr, and corners with 6 La.", "The formation energy is relative to double hcp La, tetragonal In, antiferromagnetic bcc Cr and orthorhombic S₈.", "The InS in the mixture lies 5 meV per atom below a measured form, which is in space group Pnnm (COD 1540925).", "Its opposed Cr moments are equal, as in an antiferromagnet, and it counts as ferrimagnetic only because no symmetry relates their sites.", "Against the structure on which the magnetic orders were first compared, the lowest one's relaxation strains the crystal by up to 1.0% and shifts atoms by up to 0.25 Å.", "The band gap runs from the top of the valence bands at the zone-boundary point k = (0.5, 0, 0) in the spin of the negative moments to the bottom of the conduction bands at Γ in the other. The least direct gap within one spin lies at a point near k = (−0.31, 0.01, 0.25). Here k is in the reciprocal axes of the conventional cell.", "Without a U, the gap in r²SCAN of a compound with moments on an open d shell can be several times too narrow."]}, "run_times": {"relaxation_and_ground_state": ["The learned potential PET-OMat, first guess at the structure, which DFT may not use (24 atoms): 10 s on 4 vCPUs (AMD EPYC).", "r²SCAN single point (24 atoms, 36 k-points, spin-polarised): 39 s on 4 vCPUs (AMD EPYC).", "r²SCAN single point, 19 runs (spin-polarised): from 19 s (24 atoms, 112 k-points, light settings) to 9.2 min (48 atoms, 144 k-points) on 16 vCPUs, summing to 45 min.", "r²SCAN relaxation, 6 runs (spin-polarised): from 43 s (24 atoms, 96 k-points, 6 steps) to 6.5 min (48 atoms, 24 k-points, 13 steps) on 16 vCPUs (AMD EPYC), summing to 17 min.", "r²SCAN single point with band energies, 3 runs (24 atoms, 80 k-points, spin-polarised): from 93 s (bands at 30 k-points) to 2.6 min (bands at 161 k-points) on 16 vCPUs (AMD EPYC), summing to 6.4 min.", "Together these used 18 vCPU-hours."]}}